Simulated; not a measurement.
{"series": "Permittivity and gap: perovskite SrTiO₃ with 1 Ba for Sr in 4 formula units, as a (hkl) film at −2% biaxial strain", "what_changes": "the film's plane", "about": "These values are gathered from the members' own records, and the series may have further members that aren't given here. A pair of members is compared in the methods that have both. The methods disagree on it if two put it in opposite orders, each by more than any stated margin, and it's otherwise too close to tell if one is within that margin. Signs are counted likewise. A percentage is null where the mean size is within the margin. Agreement between methods doesn't show that they're right.", "quantities": [{"quantity": "1000 over the static permittivity normal to the film", "methods_and_checks": ["DFT in VASP at 0 K, in small ordered cells, from structures that the learned potential PET-MAD proposed. Each functional has its own relaxations. A ferroelectric cell's permittivity is that of one frozen domain. So a dopant or strain that makes it more polar can lower it here, and yet raise it at room temperature, by bringing the Curie point nearer. No such permittivity has a check against measurements. Of the checks against measurements that bear on such cells, r²SCAN+rVV10 passed 2 and missed 4, as the members' records say. It missed the check of changes with doping and alloying. A doped cell is one arrangement in one shape of cell, either of which can decide the sign of a change. Undoped SrTiO₃ is slightly ferroelectric here in r²SCAN+rVV10 and PBEsol, but not in the LDA, so a change that undoes this can raise its permittivity. The real crystal isn't polar even when cold, because of its ions' quantum motion, which is left out here."], "members": [{"member": "(001)", "note": "By formal charges, its ions' shifts give a polarisation in µC/cm² of 22.7 in r²SCAN+rVV10, 22.8 in PBEsol and 17.3 in the LDA. In r²SCAN+rVV10 a direction is too flat to resolve, so the value may be as low as 0. Its own record lists a doubt.", "r²SCAN+rVV10": 23.7, "PBEsol": 20.3, "LDA": 17.0}, {"member": "(110)", "note": "By formal charges, its ions' shifts give a polarisation in µC/cm² of 14.1 in r²SCAN+rVV10, 14.7 in PBEsol and 6.2 in the LDA. Its own record lists a doubt.", "r²SCAN+rVV10": 8.9, "PBEsol": 8.7, "LDA": 2.4}, {"member": "(111)", "note": "By formal charges, its ions' shifts give a polarisation in µC/cm² of 7 in r²SCAN+rVV10, 10.9 in PBEsol and 3.3 in the LDA. Its own record lists a doubt.", "r²SCAN+rVV10": 1.8, "PBEsol": 4.2, "LDA": 2.5}], "agreement": {"margin": 0.4, "all methods": {"on_each_member's_sign": {"agree": 3, "disagree": 0}, "on_each_pair's_order": {"agree": 2, "disagree": 0, "too_close_to_tell": 1}}, "PBEsol against r²SCAN+rVV10": {"on_each_member's_sign": {"agree": 3, "disagree": 0}, "on_each_pair's_order": {"agree": 3, "disagree": 0}, "mean_difference": -0.4, "mean_absolute_difference_as_percent_of_the_mean_size": 17.4, "mean_absolute_difference_in_changes_between_members_as_percent_of_their_mean_size": 26.5}, "LDA against r²SCAN+rVV10": {"on_each_member's_sign": {"agree": 3, "disagree": 0}, "on_each_pair's_order": {"agree": 2, "disagree": 0, "too_close_to_tell": 1}, "mean_difference": -4.17, "mean_absolute_difference_as_percent_of_the_mean_size": 40.4, "mean_absolute_difference_in_changes_between_members_as_percent_of_their_mean_size": 33.8}}}, {"quantity": "1000 over the mean static permittivity", "methods_and_checks": ["DFT in VASP at 0 K, in small ordered cells, from structures that the learned potential PET-MAD proposed. Each functional has its own relaxations. A ferroelectric cell's permittivity is that of one frozen domain. So a dopant or strain that makes it more polar can lower it here, and yet raise it at room temperature, by bringing the Curie point nearer. No such permittivity has a check against measurements. Of the checks against measurements that bear on such cells, r²SCAN+rVV10 passed 2 and missed 4, as the members' records say. It missed the check of changes with doping and alloying. A doped cell is one arrangement in one shape of cell, either of which can decide the sign of a change. Undoped SrTiO₃ is slightly ferroelectric here in r²SCAN+rVV10 and PBEsol, but not in the LDA, so a change that undoes this can raise its permittivity. The real crystal isn't polar even when cold, because of its ions' quantum motion, which is left out here."], "members": [{"member": "(001)", "note": "By formal charges, its ions' shifts give a polarisation in µC/cm² of 22.7 in r²SCAN+rVV10, 22.8 in PBEsol and 17.3 in the LDA. Its own record lists a doubt.", "r²SCAN+rVV10": 12.5, "PBEsol": 9.8, "LDA": 11.4}, {"member": "(110)", "note": "By formal charges, its ions' shifts give a polarisation in µC/cm² of 14.1 in r²SCAN+rVV10, 14.7 in PBEsol and 6.2 in the LDA. Its own record lists a doubt.", "r²SCAN+rVV10": 9.0, "PBEsol": 7.9, "LDA": 3.0}, {"member": "(111)", "note": "By formal charges, its ions' shifts give a polarisation in µC/cm² of 7 in r²SCAN+rVV10, 10.9 in PBEsol and 3.3 in the LDA. Its own record lists a doubt.", "r²SCAN+rVV10": 2.9, "PBEsol": 4.5, "LDA": 3.5}], "agreement": {"margin": 0.3, "all methods": {"on_each_member's_sign": {"agree": 3, "disagree": 0}, "on_each_pair's_order": {"agree": 2, "disagree": 1}}, "PBEsol against r²SCAN+rVV10": {"on_each_member's_sign": {"agree": 3, "disagree": 0}, "on_each_pair's_order": {"agree": 3, "disagree": 0}, "mean_difference": -0.733, "mean_absolute_difference_as_percent_of_the_mean_size": 22.1, "mean_absolute_difference_in_changes_between_members_as_percent_of_their_mean_size": 44.8}, "LDA against r²SCAN+rVV10": {"on_each_member's_sign": {"agree": 3, "disagree": 0}, "on_each_pair's_order": {"agree": 2, "disagree": 1}, "mean_difference": -2.17, "mean_absolute_difference_as_percent_of_the_mean_size": 31.6, "mean_absolute_difference_in_changes_between_members_as_percent_of_their_mean_size": 68.8}}}, {"quantity": "the permittivity between fields of ±1 MV/cm normal to the film", "methods_and_checks": ["DFT in VASP at 0 K, in small ordered cells, from structures that the learned potential PET-MAD proposed. Each functional has its own relaxations. Of the checks against measurements that bear on such cells, r²SCAN+rVV10 passed none and missed 1, as the members' records say. A doped cell is one arrangement in one shape of cell, either of which can decide the sign of a change."], "members": [{"member": "(001)", "note": "Its own record lists a doubt.", "r²SCAN+rVV10": 43.1, "PBEsol": 51.3, "LDA": 63.9}, {"member": "(110)", "note": "The field switches it in every functional. Its own record lists a doubt.", "r²SCAN+rVV10": 331.0, "PBEsol": 361.0, "LDA": 271.0}, {"member": "(111)", "note": "The field switches it in r²SCAN+rVV10 and PBEsol. Its own record lists a doubt.", "r²SCAN+rVV10": 299.0, "PBEsol": 330.0, "LDA": 249.0}], "agreement": {"margin": 8.1, "all methods": {"on_each_member's_sign": {"agree": 3, "disagree": 0}, "on_each_pair's_order": {"agree": 3, "disagree": 0}}, "PBEsol against r²SCAN+rVV10": {"on_each_member's_sign": {"agree": 3, "disagree": 0}, "on_each_pair's_order": {"agree": 3, "disagree": 0}, "mean_difference": 23.1, "mean_absolute_difference_as_percent_of_the_mean_size": 10.3, "mean_absolute_difference_in_changes_between_members_as_percent_of_their_mean_size": 7.9}, "LDA against r²SCAN+rVV10": {"on_each_member's_sign": {"agree": 3, "disagree": 0}, "on_each_pair's_order": {"agree": 3, "disagree": 0}, "mean_difference": -29.7, "mean_absolute_difference_as_percent_of_the_mean_size": 19.4, "mean_absolute_difference_in_changes_between_members_as_percent_of_their_mean_size": 28.1}}}, {"quantity": "the gap, in eV", "methods_and_checks": ["DFT in VASP at 0 K, in small ordered cells, from structures that the learned potential PET-MAD proposed. Each functional has its own relaxations, but for the hybrids and any G₀W₀, which are on the r²SCAN+rVV10 structures. Of the checks against measurements that bear on such cells, HSE06 passed 1 and missed none, as the members' records say. A doped cell is one arrangement in one shape of cell, either of which can decide the sign of a change."], "members": [{"member": "(001)", "note": "Its own record lists a doubt.", "r²SCAN+rVV10": 2.32, "PBEsol": 1.99, "LDA": 2.03, "HSE06": 3.45, "dielectric-dependent hybrid": 3.43}, {"member": "(110)", "note": "Its own record lists a doubt.", "r²SCAN+rVV10": 2.31, "PBEsol": 2.0, "LDA": 1.94, "HSE06": 3.42, "dielectric-dependent hybrid": 3.36}, {"member": "(111)", "note": "Its own record lists a doubt.", "r²SCAN+rVV10": 2.27, "PBEsol": 1.94, "LDA": 1.88, "HSE06": 3.38, "dielectric-dependent hybrid": 3.28}], "agreement": {"margin": 0.02, "all methods": {"on_each_member's_sign": {"agree": 3, "disagree": 0}, "on_each_pair's_order": {"agree": 2, "disagree": 0, "too_close_to_tell": 1}}, "PBEsol against r²SCAN+rVV10": {"on_each_member's_sign": {"agree": 3, "disagree": 0}, "on_each_pair's_order": {"agree": 2, "disagree": 0, "too_close_to_tell": 1}, "mean_difference": -0.323, "mean_absolute_difference_as_percent_of_the_mean_size": 14.1, "mean_absolute_difference_in_changes_between_members_as_percent_of_their_mean_size": 40.0}, "LDA against r²SCAN+rVV10": {"on_each_member's_sign": {"agree": 3, "disagree": 0}, "on_each_pair's_order": {"agree": 2, "disagree": 0, "too_close_to_tell": 1}, "mean_difference": -0.35, "mean_absolute_difference_as_percent_of_the_mean_size": 15.2, "mean_absolute_difference_in_changes_between_members_as_percent_of_their_mean_size": 200.0}, "HSE06 against r²SCAN+rVV10": {"on_each_member's_sign": {"agree": 3, "disagree": 0}, "on_each_pair's_order": {"agree": 2, "disagree": 0, "too_close_to_tell": 1}, "mean_difference": 1.12, "mean_absolute_difference_as_percent_of_the_mean_size": 48.6, "mean_absolute_difference_in_changes_between_members_as_percent_of_their_mean_size": 40.0}, "dielectric-dependent hybrid against r²SCAN+rVV10": {"on_each_member's_sign": {"agree": 3, "disagree": 0}, "on_each_pair's_order": {"agree": 2, "disagree": 0, "too_close_to_tell": 1}, "mean_difference": 1.06, "mean_absolute_difference_as_percent_of_the_mean_size": 45.9, "mean_absolute_difference_in_changes_between_members_as_percent_of_their_mean_size": 200.0}}}]}